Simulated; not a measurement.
{"formula": "K2NaLaBr6", "space_group": "P2_1/c", "property": "refractive index and optical absorption", "method": {"name": "r²SCAN+rVV10 by independent particles, moved to HSE06's gap, without excitons, local fields, phonons or spin–orbit coupling", "program": "dft", "known_error": "In our tests on 54 crystals with direct gaps over 1.2 eV, it missed the refractive index measured below the gap by 3% on average, while Abbe numbers were about a quarter too high, and absorption near the edge was often only half the measured."}, "notes": ["r²SCAN+rVV10 misplaces the f levels of La, so the transitions from or to them are unreliable.", "The onsets rest on HSE06's gap, which is too narrow in such halides, and leave out excitons, which lower a real edge and so take back part of that error. In our tests on five, that gap lay from 1.5 eV under the measured edge of absorption to 0.3 above it.", "The remaining notes are on the crystal's structure and ground state.", "The gap of a halide in r²SCAN+rVV10 is typically 25 to 35% too narrow, by our tests."], "caution": "Some of these results are doubtful; see the notes after them.", "values": {"refractive_index_at_long_wavelengths": 1.72, "electronic_permittivity": 2.94, "refractive_index_at_589_nm": 1.75, "birefringence_at_long_wavelengths": 0.006, "birefringence_at_589_nm": 0.007, "abbe_number": 35, "onset_of_direct_absorption_at_1_per_μm_eV": 5.85, "onset_above_band_gap_eV": 0.08, "onset_of_direct_absorption_at_10_per_μm_eV": 5.93, "direct_absorption_at_589_nm_per_μm": 0, "efficiency_of_an_ideal_solar_cell_0.5_μm_thick_by_direct_absorption_percent": 0.0}, "structure": {"cell": {"a": 7.494, "b": 8.16, "c": 13.121, "beta": 123.16}, "sites": [["K", "4e", 0.2098, 0.0907, 0.7459], ["Na", "2a", 0, 0, 0], ["La", "2d", 0.5, 0, 0.5], ["Br", "4e", 0.1213, 0.1888, 0.4408], ["Br", "4e", 0.2586, 0.6925, 0.4385], ["Br", "4e", 0.3721, 0.0375, 0.2468]], "relaxed_in": "r²SCAN+rVV10", "starting_structure": "a calculated one from the Alexandria database"}, "ground_state": {"method": "r²SCAN+rVV10", "program": "dft", "energy_above_hull_meV_per_atom": 43, "magnetic_order": "none"}, "notes_on_the_results": {"notes": ["Every transition is moved up by 1.18 eV, which makes the least direct gap 5.78 eV, as in HSE06. That is also its band gap, to within 0.02 eV.", "The transition across r²SCAN+rVV10's least direct gap, at Γ, is forbidden or nearly so: its Kane energy 2|p|²/m is under 0.01 eV. The first transition at that point whose mean Kane energy is 1 eV or more lies 0.71 eV higher.", "The polarisations' onsets lie close together: their spread, from where one reaches 1 per μm to where all do, is 0.01 eV.", "Up to 13 eV, the mean ε₂, smoothed by 0.1 eV, has peaks of 1.2 at 6.1 eV, 4.6 at 6.7 eV and 4.8 at 9.3 eV.", "Spin–orbit coupling, which is left out, narrows the least direct gap by 0.16 eV, and may move the onsets by as much."]}, "run_times": {"this_property": ["HSE06 single point with band energies (20 atoms, 8 k-points, bands at 6 k-points): 25 s on 16 vCPUs (Intel Xeon).", "r²SCAN+rVV10 single point with independent-particle optics (20 atoms, 24 k-points, 12-point k-mesh for the optics, 219 bands, k·p interpolation between the k-points): 3.0 min on 4 vCPUs (Intel Xeon).", "r²SCAN+rVV10 single point with independent-particle optics (20 atoms, 24 k-points, 1 k-point for the optics, 86 empty bands): 35 s on 16 vCPUs (Intel Xeon).", "Together these used 28 vCPU-minutes."]}}